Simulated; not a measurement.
{"formula": "Sr2CaPd4As3", "space_group": "P-4m2", "property": "electric field gradients and quadrupole couplings", "method": {"name": "r²SCAN", "program": "dft", "known_error": "In our tests on 74 crystals, 83 quadrupole couplings of various elements lay typically 10% from the measured ones, and within 25% four times in five, though small ones can be far off."}, "notes": ["The gradients are for atoms at rest. Vzz is the tensor's principal value of largest size. A coupling is the size of eQVzz/h, for the isotope's tabulated quadrupole moment Q (Stone, IAEA, INDC(NDS)-0833, 2021). A site's number counts its element's sites in the structure's order."], "caution": "Some of these results are doubtful; see the notes after them.", "structure": {"cell": {"a": 4.318, "c": 11.304}, "sites": [["Sr", "2g", 0, 0.5, 0.2737], ["Ca", "1a", 0, 0, 0], ["Pd", "1c", 0.5, 0.5, 0.5], ["Pd", "1d", 0, 0, 0.5], ["Pd", "2g", 0, 0.5, 0.8418], ["As", "1b", 0.5, 0.5, 0], ["As", "2g", 0, 0.5, 0.6241]], "relaxed_in": "r²SCAN", "starting_structure": "a calculated one from the Alexandria database"}, "values": {"sites": {"Sr": {"Vzz_1e21_V_per_m2": 2.57, "asymmetry": 0.22, "isotope": "87Sr", "quadrupole_coupling_size_MHz": 18.9, "highest_NQR_line_MHz": 3.14}, "Ca": {"Vzz_1e21_V_per_m2": 3.52, "asymmetry": 0.0, "isotope": "43Ca", "quadrupole_coupling_size_MHz": 3.47, "highest_NQR_line_MHz": 0.743}, "Pd1": {"Vzz_1e21_V_per_m2": null}, "Pd2": {"Vzz_1e21_V_per_m2": null}, "Pd3": {"Vzz_1e21_V_per_m2": null}, "As1": {"Vzz_1e21_V_per_m2": 13.5, "asymmetry": 0.0, "Vzz_axis": "along c", "isotope": "75As", "quadrupole_coupling_size_MHz": 102, "highest_NQR_line_MHz": 50.8}, "As2": {"Vzz_1e21_V_per_m2": 1.11, "asymmetry": 0.62, "Vzz_axis": "at right angles to c", "isotope": "75As", "quadrupole_coupling_size_MHz": 8.37, "highest_NQR_line_MHz": 4.45}}}, "ground_state": {"method": "r²SCAN", "program": "dft", "energy_above_hull_meV_per_atom": 108, "magnetic_order": "none"}, "notes_on_the_results": {"notes": ["In 10²¹ V/m², Vzz comes out as +2.81 (asymmetry 0.00) at Pd1, +2.67 (asymmetry 0.00) at Pd2 and +19.1 (asymmetry 0.01) at Pd3. That isn't given as a value, since it's what is left of large parts that cancel, on which our codes have disagreed.", "By Löwdin's projections, As1's p orbital along the axis of Vzz holds 1.20 electrons, and the two across it 1.37 each on average; As2's p orbital along the axis of Vzz holds 1.23 electrons, and the two across it 1.24 each on average. These counts move charge from anions to cations, so they compare only between sites with like neighbours, and to about 0.03 electron. In our tests an imbalance of under 0.2 electron followed the gradient poorly.", "At Sr and Ca, a coarser mesh of k-points may change the gradient by up to a quarter, or by 0.04 × 10²¹ V/m² where it is small."]}, "run_times": {"this_property": ["r²SCAN single point with electric field gradients, 2 runs (10 atoms): 22 s (968 k-points) and 54 s (1,960 k-points) on 16 vCPUs (Intel Xeon).", "r²SCAN single point (10 atoms, 384 k-points): 73 s on 4 vCPUs (Intel Xeon).", "Together these used 25 vCPU-minutes."]}}